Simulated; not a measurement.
{"formula": "Y4PtAsS2", "space_group": "P2/m", "property": "Bader charges", "method": {"name": "r²SCAN, with Bader's analysis of the density", "program": "our DFT code", "known_error": "In our tests on over 100 crystals, our DFT code's and VASP's mean charges of an element differed by 0.01 e in the median, and by about 0.3 e at most, in perchlorates, where our DFT code's match a calculation with all the electrons."}, "notes": ["A Bader charge is not an oxidation state: in a salt it's usually smaller, and in an alloy it also counts how the atoms share the space.", "Our own script averages the atoms' charges, and gives any maximum of the density on a bond between two like atoms of a non-metal or metalloid to those atoms.", "Electrons between the atoms, as in an electride, count as an atom's unless the density has a maximum there.", "The values leave out spin–orbit coupling."], "values": {"mean_charges_e": {"Y": 1.8, "Pt": -2.14, "As": -1.9, "S": -1.59}, "mean_basin_volumes_Å3": {"Y": 15.3, "Pt": 33.7, "As": 32.4, "S": 28.4}}, "structure": {"cell": {"a": 6.935, "b": 3.984, "c": 7.059, "beta": 109.17}, "sites": [["Y", "2m", 0.2473, 0, 0.7484], ["Y", "2n", 0.2433, 0.5, 0.2479], ["Pt", "1a", 0, 0, 0], ["As", "1e", 0.5, 0.5, 0], ["S", "1f", 0, 0.5, 0.5], ["S", "1g", 0.5, 0, 0.5]], "relaxed_in": "r²SCAN", "starting_structure": "a calculated one from the Alexandria database"}, "ground_state": {"method": "r²SCAN", "program": "our DFT code", "energy_above_hull_meV_per_atom": 71, "magnetic_order": "none"}, "run_times": {"this_property": ["Our DFT code, r²SCAN single point with Bader charges (8 atoms, 480 k-points): 19 s on 16 vCPUs (Intel Xeon)."]}}